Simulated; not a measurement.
{"formula": "BaMg(CO3)2", "space_group": "R-3c", "property": "phonon spectrum", "method": {"name": "harmonic phonons by finite displacements in r²SCAN", "program": "The DFT code for the forces and phonopy 4.13 for the interpolation, with our own scripts for the force constants and sums", "known_error": "In our tests of r²SCAN on insulators without moments, the highest optical frequency at Γ, without any longitudinal shift, was typically 1.3% from the measured one (91 crystals) and the entropy at 298 K 1.2% (62), with nine in ten within about 6 and 4%, but one soft polar mode was 30% too low."}, "notes": ["The force constants are from frozen waves at 4 distinct wavevectors, on a superlattice that is at least 10 Å across.", "The LO–TO splitting is from Born charges and ε∞ found by perturbation theory with r²SCAN.", "The optical frequencies at Γ are without the shift of the longitudinal modes.", "The sums over the modes are given whether or not the crystal survives to each temperature, and leave out anharmonicity and thermal expansion.", "An instability between the calculated wavevectors could be missed, as could a weak one to a uniform strain.", "The Debye temperature is that of a Debye spectrum with the same mean frequency, and can lie far from the usual one, which rests on the sound waves.", "Wavevectors q are in the reciprocal axes of the conventional cell.", "The remaining notes are on the crystal's structure and ground state.", "The gap in r²SCAN is typically 20 to 30% too narrow, by our tests."], "caution": "Some of these results are doubtful; see the notes after them.", "structure": {"cell": {"a": 5.025, "c": 33.491}, "sites": [["Ba", "6a", 0, 0, 0.25], ["Mg", "6b", 0, 0, 0], ["C", "12c", 0, 0, 0.1306], ["O", "36f", 0.0418, 0.482, 0.2962]], "relaxed_in": "r²SCAN", "starting_structure": "a calculated one from the Materials Project"}, "values": {"has_imaginary_modes": false, "highest_frequency_cm-1": 1575, "optical_frequencies_at_gamma_cm-1": [35, 35, 45, 55, 78, 78, 96, 107, 107, 116, 122, 122, 122, 122, 123, 187, 196, 205, 205, 244, 244, 247, 247, 273, 273, 300, 301, 344, 344, 351, 351, 363, 430, 700, 700, 700, 700, 701, 701, 702, 702, 867, 874, 878, 878, 1125, 1126, 1126, 1126, 1430, 1430, 1447, 1447, 1453, 1453, 1472, 1472], "highest_longitudinal_frequency_at_gamma_cm-1": 1575, "frequencies_at_zone_boundary_cm-1": {"q = (0, 0, 3/2)": [30, 30, 30, 30, 51, 51, 85, 85, 93, 93, 93, 93, 119, 119, 119, 119, 120, 120, 203, 203, 221, 221, 221, 221, 265, 265, 265, 265, 301, 301, 348, 348, 348, 348, 431, 431, 700, 700, 700, 700, 701, 701, 701, 701, 875, 875, 880, 880, 1126, 1126, 1126, 1126, 1436, 1436, 1436, 1436, 1466, 1466, 1466, 1466], "q = (0, 1/2, 1)": [38, 50, 56, 71, 73, 81, 83, 93, 109, 124, 126, 145, 152, 156, 157, 171, 194, 197, 213, 219, 229, 238, 241, 250, 259, 260, 267, 271, 318, 320, 343, 345, 350, 357, 367, 382, 692, 694, 700, 702, 704, 706, 712, 714, 869, 869, 871, 871, 1115, 1115, 1118, 1119, 1421, 1441, 1456, 1466, 1479, 1494, 1550, 1560], "q = (1/2, 0, 1/2)": [51, 51, 59, 59, 77, 77, 84, 84, 117, 117, 130, 130, 157, 157, 172, 172, 192, 192, 216, 216, 234, 234, 247, 247, 258, 258, 268, 268, 317, 317, 347, 347, 352, 352, 375, 375, 693, 693, 701, 701, 705, 705, 713, 713, 869, 869, 871, 871, 1115, 1115, 1118, 1118, 1428, 1428, 1472, 1472, 1476, 1476, 1557, 1557]}, "dispersion_cm-1": {"(ζ, 0, 0)": {"ζ = 0": [0, 0, 0, 35, 35, 45, 55, 78, 79, 96, 107, 107, 116, 122, 122, 122, 123, 145, 187, 196, 205, 218, 244, 244, 247, 248, 273, 273, 300, 301, 344, 350, 351, 363, 429, 430, 700, 700, 700, 701, 701, 701, 702, 702, 867, 874, 878, 878, 1125, 1126, 1126, 1126, 1430, 1430, 1447, 1453, 1453, 1471, 1472, 1575], "ζ = 3/4*": [39, 50, 57, 61, 63, 75, 78, 82, 108, 110, 121, 121, 129, 146, 148, 151, 168, 175, 192, 197, 214, 225, 236, 247, 255, 259, 275, 277, 287, 301, 348, 349, 360, 376, 386, 407, 694, 695, 700, 703, 703, 704, 707, 709, 869, 871, 873, 873, 1120, 1120, 1121, 1122, 1430, 1434, 1458, 1466, 1467, 1475, 1523, 1557], "ζ = 3/2": [38, 50, 56, 71, 73, 81, 83, 93, 109, 124, 126, 145, 152, 156, 157, 171, 194, 197, 213, 219, 229, 238, 241, 250, 259, 260, 267, 271, 318, 320, 343, 345, 350, 357, 367, 382, 692, 694, 700, 702, 704, 706, 712, 714, 869, 869, 871, 871, 1115, 1115, 1118, 1119, 1421, 1441, 1456, 1466, 1479, 1494, 1550, 1560]}, "(ζ, ζ, 0)": {"ζ = 0": [0, 0, 0, 35, 35, 45, 55, 78, 79, 96, 107, 107, 116, 122, 122, 122, 123, 145, 187, 196, 205, 218, 244, 244, 247, 248, 273, 273, 300, 301, 344, 350, 351, 363, 429, 430, 700, 700, 700, 701, 701, 701, 702, 702, 867, 874, 878, 878, 1125, 1126, 1126, 1126, 1430, 1430, 1447, 1453, 1453, 1471, 1472, 1575], "ζ = 1/3*": [65, 67, 79, 82, 83, 84, 100, 100, 118, 121, 130, 137, 163, 167, 194, 196, 199, 201, 212, 214, 219, 222, 227, 229, 264, 264, 281, 281, 316, 317, 346, 348, 349, 351, 361, 361, 697, 697, 699, 699, 707, 707, 707, 708, 870, 870, 870, 870, 1116, 1116, 1116, 1116, 1452, 1453, 1455, 1456, 1486, 1487, 1544, 1545], "ζ = 1/2": [38, 50, 56, 71, 73, 81, 83, 93, 109, 124, 126, 145, 152, 156, 157, 171, 194, 197, 213, 219, 229, 238, 241, 250, 259, 260, 267, 271, 318, 320, 343, 345, 350, 357, 367, 382, 692, 694, 700, 702, 704, 706, 712, 714, 869, 869, 871, 871, 1115, 1115, 1118, 1119, 1421, 1441, 1456, 1466, 1479, 1494, 1550, 1560]}, "(0, 0, ζ)": {"ζ = 0": [0, 0, 0, 35, 35, 45, 78, 78, 96, 102, 107, 107, 116, 122, 122, 122, 122, 123, 187, 205, 205, 214, 244, 244, 247, 247, 273, 273, 300, 301, 344, 344, 351, 351, 430, 432, 700, 700, 700, 700, 701, 701, 702, 702, 874, 878, 878, 881, 1126, 1126, 1126, 1126, 1430, 1430, 1447, 1447, 1453, 1453, 1472, 1472], "ζ = 3/4*": [15, 15, 32, 37, 37, 48, 81, 81, 86, 103, 108, 108, 111, 114, 114, 123, 123, 124, 192, 209, 209, 211, 233, 233, 256, 256, 271, 271, 300, 301, 345, 345, 350, 350, 431, 432, 700, 700, 700, 700, 701, 701, 701, 701, 874, 876, 879, 881, 1126, 1126, 1126, 1126, 1432, 1432, 1442, 1442, 1459, 1459, 1470, 1470], "ζ = 3/2": [30, 30, 30, 30, 51, 51, 85, 85, 93, 93, 93, 93, 119, 119, 119, 119, 120, 120, 203, 203, 221, 221, 221, 221, 265, 265, 265, 265, 301, 301, 348, 348, 348, 348, 431, 431, 700, 700, 700, 700, 701, 701, 701, 701, 875, 875, 880, 880, 1126, 1126, 1126, 1126, 1436, 1436, 1436, 1436, 1466, 1466, 1466, 1466]}}, "density_of_states": {"bin_width_cm-1": 100, "percent_of_modes": [13, 18, 17, 12, 1, 0, 5, 9, 7, 0, 0, 7, 0, 0, 10, 3]}, "mean_frequency_cm-1": 544, "mean_frequency_by_element_cm-1": {"Ba": 92, "Mg": 319, "C": 1018, "O": 498}, "debye_temperature_of_the_mean_frequency_K": 1043, "widest_gap_cm-1": 295, "branch_groups": [{"branches": 30, "range_cm-1": [0, 320], "kinetic_energy_percent": {"O": 66, "Ba": 20}}, {"branches": 6, "range_cm-1": [343, 432], "kinetic_energy_percent": {"Mg": 68, "O": 29}}, {"branches": 8, "range_cm-1": [692, 714], "kinetic_energy_percent": {"O": 90}}, {"branches": 4, "range_cm-1": [867, 881], "kinetic_energy_percent": {"C": 78, "O": 22}}, {"branches": 4, "range_cm-1": [1115, 1126], "kinetic_energy_percent": {"O": 100}}, {"branches": 8, "range_cm-1": [1421, 1575], "kinetic_energy_percent": {"C": 72, "O": 28}}], "zero_point_energy_meV_per_atom": 101.1, "vibrational_free_energy_meV_per_atom": {"50 K": 101, "100 K": 99, "200 K": 88, "298 K": 71, "600 K": -11, "1000 K": -169}, "vibrational_entropy_J_per_K_mol_atoms": {"50 K": 2.1, "100 K": 6.3, "200 K": 13.6, "298 K": 19.4, "600 K": 32.2, "1000 K": 43.4}, "isochoric_heat_capacity_J_per_K_mol_atoms": {"50 K": 3.9, "100 K": 8.2, "200 K": 13.0, "298 K": 15.8, "600 K": 20.6, "1000 K": 23.0}, "isochoric_specific_heat_at_298_K_J_per_g_K": 0.562, "mean_on_site_force_constant_N_per_m": {"Ba": 89, "Mg": 162, "C": 910, "O": 397}, "rms_displacement_along_one_axis_at_298_K_Å": null, "rms_displacement_along_one_axis_at_0_K_Å": null, "rms_displacement_by_axis_at_298_K_Å": null}, "ground_state": {"method": "r²SCAN", "program": "dft", "energy_above_hull_meV_per_atom": 1, "magnetic_order": "none"}, "notes_on_the_results": {"notes": ["No mode is imaginary at the wavevectors that were calculated. Between them the interpolation dips to 7i cm⁻¹ in a few modes, which is probably its own error.", "The zone's boundary is listed only where a wave doubles the cell. The softest mode there has 48% of its kinetic energy on Ba and 37% on O, and moves the atoms mostly perpendicular to c.", "The displacements are unsettled and may be far off, and the sums at 50 to 200 K are less sure than the rest, since they rest on the longest waves, which the interpolation makes too soft.", "The dispersion's lines are in the reciprocal axes of the conventional cell, and run from Γ up to the wave that doubles the primitive cell. A point with * is interpolated, which is least sure for the lowest branches, and can make a real mode imaginary. At ζ = 0 the longitudinal modes have their shift for that direction. Here the interpolation may well make the lowest modes too soft."]}, "run_times": {"this_property": ["r²SCAN single point (20 atoms, 128 k-points): 13 s on 4 vCPUs (AMD EPYC).", "r²SCAN single point, 49 runs: from 12 s (20 atoms, 128 k-points) to 37 s (40 atoms, 64 k-points) on 16 vCPUs (AMD EPYC), summing to 21 min.", "r²SCAN DFPT permittivity and Born charges with their ground state (20 atoms, 49 k-points, further k-points of its own for the field's response): 14 s on 16 vCPUs (AMD EPYC).", "phonopy, phonon spectrum and thermal properties from given force constants (20 atoms): 7 s on 4 vCPUs (AMD EPYC).", "phonopy, phonon density of states from given force constants (20 atoms): 4 s on 4 vCPUs (AMD EPYC).", "phonopy, phonon dispersion from given force constants (20 atoms): 2 s on 4 vCPUs (AMD EPYC).", "Together these used 5.7 vCPU-hours."]}}